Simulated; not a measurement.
{"formula": "U6Co", "space_group": "I4/mcm", "property": "orbital make-up of the electronic states", "method": {"name": "r²SCAN, with Löwdin's projections of the states", "program": "our DFT code", "known_error": "In our tests on 61 crystals, our DFT code and VASP agreed within 0.05 eV on a centre and 1 point on a share nine times in ten, but another choice of orbitals often changes a share by 10 to 60% of itself, and typically moves a centre by 0.1 eV, or by 0.3 for an early metal's d and 0.7 for a metal's p."}, "notes": ["Our DFT code projects the states on free atoms' orbitals, made orthogonal by Löwdin's method, and our own script averages over energy, so counts and shares are approximate.", "A shell's centre is the mean energy of the middle 80% of its filled states, over all its element's atoms, and its marks are the means around their 10% and 90% points. Its count includes its share of the bonds, so a formally empty shell has one too.", "Energies are from the Fermi level, and states are counted down to −12 eV, or −17 for U 6d. A shell may have gaps between its marks, so its centre is a mean and needn't be a level. Weight in a distant band can pull a mark far out, and the centre too.", "In reality the 5f states of U are much changed by spin–orbit coupling and by correlation, which are left out, so their figures are only a rough guide.", "Densities of states are of both spins, and are converged to about 5%, except beside narrow peaks and in dips. Those at the Fermi level are averaged over about 0.1 eV, so beside a steep edge they take in its tail.", "The rest of the states lies in shells that aren't named, such as most elements' outer s, or in no orbital, as between the atoms. Most metals' empty p shells aren't projected on, so their neighbours' counts and shares take in part of that weight.", "The d shell of U is wide enough to take in part of the neighbours' states, so its weight in the filled states and at the Fermi level can be too high.", "The remaining notes are on the crystal's structure and ground state.", "r²SCAN puts the magnetic metals Cr, Fe and Co too low in energy beside many of their compounds, so one that has been made can seem unstable, most of all where that element is among its competing phases.", "A partly filled 5f shell has several states in r²SCAN, and a calculation can end in one that is up to 0.1 eV per atom above the lowest, with another gap and another ranking of the magnetic orders. In our tests, r²SCAN's volumes for metals with moments on uranium ran from 4% too small to 7% too large.", "DFT can miss strong correlation in the 5f bands of uranium, so the real states at the Fermi level may be quite different.", "r²SCAN can give a metal moments that are too large, or that the real one lacks, and can choose the wrong order."], "caution": "The crystal's structure or ground state is in some doubt; see the notes after the results.", "structure": {"cell": {"a": 10.193, "c": 5.189}, "sites": [["U", "8h", 0.0915, 0.5915, 0], ["U", "16k", 0.1072, 0.2151, 0], ["Co", "4a", 0, 0, 0.25]], "relaxed_in": "r²SCAN", "starting_structure": "a calculated one from the Materials Project"}, "values": {"filled_shells": {"U 6d": {"electrons_per_atom": 2.6, "centre_eV": -2.29, "lower_mark_eV": -3.9, "upper_mark_eV": -0.6}, "U 5f": {"electrons_per_atom": 3.0, "centre_eV": -1.03, "lower_mark_eV": -2.5, "upper_mark_eV": -0.2}, "Co 3d": {"electrons_per_atom": 7.7, "centre_eV": -2.28, "lower_mark_eV": -3.3, "upper_mark_eV": -1.0}}, "states_at_the_fermi_level_per_eV_per_atom": 1.64, "mean_states_per_eV_per_atom_in_ranges_from_the_fermi_level": {"−1.5 to 0 eV": 1.91, "−0.3 to 0 eV": 1.73, "0 to 0.3 eV": 1.92, "0 to 1.5 eV": 3.13}, "shares_at_the_fermi_level_percent": {"U 5f": 74, "U 6d": 16, "Co 3d": 5, "the rest": 5}, "states_at_the_fermi_level_per_eV_per_atom_of_its_element": {"U 6d": 0.3, "U 5f": 1.43, "Co 3d": 0.55}}, "ground_state": {"method": "r²SCAN", "program": "our DFT code", "energy_above_hull_meV_per_atom": 40, "magnetic_order": "ferrimagnetic", "kind_of_order_is_decided_in_this_method": false}, "notes_on_the_results": {"notes": ["Within 1.5 eV of the Fermi level the density of states, per eV and atom and averaged over about 0.1 eV, is highest (4.78) at the upper end of that range. Within 1.5 eV of the Fermi level it is lowest (1.61) at −0.05 eV.", "The remaining notes are on the crystal's structure and ground state.", "The ground state's moments on uranium are the spins alone, without the orbital moments that spin–orbit coupling brings. The real moments on uranium, and their order, may be quite different, and in many such metals they vanish.", "The magnetic order is undecided, since the lowest states are too close to rank with confidence.", "In its magnetic order, a distortion strains the crystal by up to 1.5% and shifts atoms by up to 0.03 Å, which is averaged out in the structure that is given."]}, "run_times": {"this_property": ["Our DFT code, r²SCAN single point with density of states (14 atoms, 8×8×8 k-mesh, 14×14×14 k-mesh for the density of states, spin-polarised): 21 min on 16 vCPUs (AMD EPYC)."]}}